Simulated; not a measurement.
{"formula": "Rb6ScS4", "space_group": "P6_3mc", "property": "electric field gradients and quadrupole couplings", "method": {"name": "r²SCAN+rVV10", "program": "dft", "known_error": "These runs use's own PAW data, which differ from the ground state's."}, "notes": ["The gradients are for atoms at rest. Vzz is the tensor's principal value of largest size. A coupling is the size of eQVzz/h, for the isotope's tabulated quadrupole moment Q (Stone, IAEA, INDC(NDS)-0833, 2021). A site's number counts its element's sites in the structure's order."], "caution": "Some of these results are doubtful; see the notes after them.", "values": {"sites": {"Rb1": {"Vzz_1e21_V_per_m2": 3.96, "asymmetry": 0.32, "isotope": "87Rb", "quadrupole_coupling_size_MHz": 12.8, "highest_NQR_line_MHz": 6.5}, "Rb2": {"Vzz_1e21_V_per_m2": -4.69, "asymmetry": 0.02, "isotope": "87Rb", "quadrupole_coupling_size_MHz": 15.1, "highest_NQR_line_MHz": 7.58}, "Sc": {"Vzz_1e21_V_per_m2": -0.13, "asymmetry": 0.0, "Vzz_axis": "along c (towards a neighbouring S)", "isotope": "45Sc", "quadrupole_coupling_size_MHz": 0.7, "highest_NQR_line_MHz": 0.15}, "S1": {"Vzz_1e21_V_per_m2": -2.06, "asymmetry": 0.0, "isotope": "33S", "quadrupole_coupling_size_MHz": 3.46, "highest_NQR_line_MHz": 1.73}, "S2": {"Vzz_1e21_V_per_m2": -1.42, "asymmetry": 0.3, "isotope": "33S", "quadrupole_coupling_size_MHz": 2.38, "highest_NQR_line_MHz": 1.21}}}, "structure": {"cell": {"a": 10.568, "c": 7.891}, "sites": [["Rb", "6c", 0.1349, 0.8651, 0], ["Rb", "6c", 0.4693, 0.5307, 0.3069], ["Sc", "2b", "1/3", "2/3", 0.7062], ["S", "2b", "1/3", "2/3", 0.0179], ["S", "6c", 0.207, 0.793, 0.6036]], "relaxed_in": "r²SCAN+rVV10", "starting_structure": "a guess, made by putting other elements into another crystal's structure, and relaxing or resizing it with learned potentials"}, "ground_state": {"method": "r²SCAN+rVV10", "program": "dft", "energy_above_hull_meV_per_atom": 0, "magnetic_order": "none"}, "notes_on_the_results": {"notes": ["At Sc, a coarser mesh of k-points changes the gradient by 10%.", "At Rb1, Rb2, S1 and S2, a coarser mesh of k-points may change the gradient by up to a quarter, or by 0.04 × 10²¹ V/m² where it is small.", "The remaining notes are on the crystal's structure and ground state.", "The ground state's bands, in r²SCAN+rVV10, touch or overlap only slightly, and that functional can close a real gap."]}, "run_times": {"this_property": ["r²SCAN+rVV10 single point with electric field gradients (22 atoms, 288 k-points): 1.9 min on 4 vCPUs (Intel Xeon).", "r²SCAN+rVV10 single point with electric field gradients on a coarser k-mesh as a check (22 atoms, 175 k-points): 96 s on 4 vCPUs (Intel Xeon).", "Together these used 14 vCPU-minutes."]}}